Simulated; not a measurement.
{"formula": "Sc5As3", "space_group": "Pnma", "property": "Bader charges", "method": {"name": "r²SCAN, with Bader's analysis of the density", "program": "our DFT code", "known_error": "In our tests on over 100 crystals, our DFT code's and VASP's mean charges of an element differed by 0.01 e in the median, and by about 0.3 e at most, in perchlorates, where our DFT code's match a calculation with all the electrons."}, "notes": ["Sites are numbered by element in the order of the structure's list, and are given only where an element's atoms differ by 0.05 e or more.", "A Bader charge is not an oxidation state: in a salt it's usually smaller, and in an alloy it also counts how the atoms share the space.", "Our own script averages the atoms' charges, and gives any maximum of the density on a bond between two like atoms of a non-metal or metalloid to those atoms.", "Electrons between the atoms, as in an electride, count as an atom's unless the density has a maximum there."], "values": {"mean_charges_e": {"Sc": 1.32, "As": -2.1}, "charges_of_unlike_sites_e": {"Sc1": 1.19, "Sc2": 1.47, "Sc3": 1.37, "Sc4": 1.27, "As1": -2.24, "As2": -2.03}, "mean_basin_volumes_Å3": {"Sc": 12.9, "As": 30.8}, "electrons_outside_the_atoms_per_formula_unit": 0.28}, "structure": {"cell": {"a": 10.751, "b": 8.137, "c": 7.245}, "sites": [["Sc", "4c", 0.004, 0.25, 0.0294], ["Sc", "4c", 0.2219, 0.25, 0.3346], ["Sc", "4c", 0.2941, 0.25, 0.8487], ["Sc", "8d", 0.0718, 0.0532, 0.6902], ["As", "4c", 0.4817, 0.25, 0.0836], ["As", "8d", 0.1725, 0.5094, 0.0627]], "relaxed_in": "r²SCAN", "starting_structure": "a calculated one from the Materials Project"}, "ground_state": {"method": "r²SCAN", "program": "our DFT code", "energy_above_hull_meV_per_atom": 0, "magnetic_order": "none"}, "notes_on_the_results": {"notes": ["The density has maxima away from the nuclei, whose 0.28 electrons per formula unit belong to no atom."]}, "run_times": {"this_property": ["Our DFT code, r²SCAN single point with Bader charges (32 atoms, 144 k-points): 74 s on 16 vCPUs (AMD EPYC)."]}}